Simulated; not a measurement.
{"formula": "Ba2NiZn2", "space_group": "R-3m", "property": "plasma frequency and Fermi velocity", "method": {"name": "r²SCAN", "program": "The DFT code and BoltzTraP2 26.3.1", "known_error": "In our tests on 28 metals, its plasma frequencies missed the measured ones by 13% in the median and were mostly too high, most of all in the magnets Fe and FeSn, at 1.7 and 2.6 times the measured."}, "notes": ["BoltzTraP2 interpolated the bands from 1403 irreducible k-points. The sums over the Fermi surface are at 300 K, without spin–orbit coupling. The plasma frequency is Drude's, unscreened. All electrons are taken to have one mean free path λ, which isn't calculated. Correlations that make electrons heavier are left out.", "These are the figures of the magnetic order that is given, and can change much with that order."], "values": {"plasma_frequency_eV": 3.23, "rms_fermi_velocity_1e5_m_per_s": 4.09, "resistivity_times_mean_free_path_1e-16_ohm_m2": 22.6, "lowest_plasma_frequency_eV": 1.3, "highest_plasma_frequency_eV": 3.85, "resistivity_times_mean_free_path_along_best_axis_1e-16_ohm_m2": 16.1, "resistivity_times_mean_free_path_along_worst_axis_1e-16_ohm_m2": 121}, "structure": {"cell": {"a": 4.252, "c": 28.608}, "sites": [["Ba", "6c", 0, 0, 0.4326], ["Ni", "3a", 0, 0, 0], ["Zn", "6c", 0, 0, 0.3189]], "relaxed_in": "r²SCAN", "starting_structure": "a calculated one from the Alexandria database"}, "ground_state": {"method": "r²SCAN", "program": "dft", "energy_above_hull_meV_per_atom": null, "magnetic_order": "antiferromagnetic"}, "notes_on_the_results": {"notes": ["The plasma frequency is 3.85 eV in the ab plane and 1.30 along c, with a root mean square of 3.23. On their own k-mesh, these sums have 0.71 states per eV and atom at the Fermi level.", "The resistivity times λ is 16.1 × 10⁻¹⁶ Ω m² in the ab plane and 121 along c, with a harmonic mean of 22.6.", "The remaining notes are on the crystal's structure and ground state.", "The spin density's absolute value adds up to 0.81 μB per formula unit, and the moments within atomic spheres, without their signs, to 0.06. Before it's relaxed, this state lies 8.0 meV per atom below the one without spin. Another pattern of the spins is too close in energy to rank, so the pattern is in doubt, and with it the bands near the Fermi level. DFT often gives a metal weak moments that the real one lacks, so this one's may not be real.", "The energy above the hull has no value, since the competing phases weren't searched for spins that no one atom holds, which could lower them too. The crystal's state without spin lies at least 65 meV per atom above the hull, by our list of measured and predicted phases in the same method, and perhaps much more."]}, "run_times": {"this_property": ["r²SCAN single point with band energies, 5 runs (10 atoms, 361 k-points, spin-polarised): from 82 s (bands at 32 k-points) to 6.6 min (bands at 320 k-points) on 4 vCPUs (Intel Xeon), summing to 21 min.", "r²SCAN single point with band energies, 3 runs (10 atoms, 361 k-points, spin-polarised): from 98 s (bands at 701 k-points) to 4.6 min (bands at 702 k-points) on 16 vCPUs (Intel Xeon), summing to 8.4 min.", "BoltzTraP2, band interpolation and Boltzmann transport, 4 runs (10 atoms): from 6 s (14 bands, 32 irreducible k-points) to 20 s (16 bands, 1,403 irreducible k-points) on 4 vCPUs, summing to 47 s.", "Together these used 3.7 vCPU-hours."]}}